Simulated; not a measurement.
{"formula": "VPd6Au", "space_group": "P4/mmm", "property": "magnetic ground state among collinear orders", "method": {"name": "r²SCAN", "program": "dft", "known_error": "On metals of V to Ni other than oxides and halides in our tests, it told rightly whether a magnet has a net moment or is an antiferromagnet in 82 of 96, made strong magnets' net moments 14% too large on average, and gave moments to 13 of 22 that have no magnetic order. Its competing phases and elements may have used any of our builds. Put on one zero, their energies agreed within 0.13 meV per atom in nine of ten, but about one magnetic run in fifty ended in another state."}, "notes": ["The moments are spins alone, and a site's is that within a sphere whose radius is about 0.4 of its atom's shortest bond.", "The values with spin–orbit coupling rest on a further run, with no atom moved and the spins started along c. All the others leave it out.", "Plain r²SCAN's moments in the antiferromagnetic metals that we tested were about right where the measured ones are large, but 1 to 2 μB too high where those are about 2 μB or less. Plain r²SCAN also gives moments, small or large, to many metals that have no magnetic order."], "caution": "Some of these results are doubtful; see the notes after them.", "values": {"magnetic_order": "antiferromagnetic", "kind_of_order_is_decided_in_this_method": true, "net_moment_μB_per_formula_unit": 0.0, "site_moments_μB": {"V": [1.3, -1.3]}, "with_spin_orbit": {"sizes_of_spin_moments_μB": {"V": 1.29}}, "without_it_on_the_same_k_points": {"sizes_of_spin_moments_μB": {"V": 1.29}}, "list_of_orders": [{"order": "the ground state's order (spins opposed in all of the V–V pairs at 3.90 Å and all at 7.88 Å)", "energy_meV_per_magnetic_atom": -35}, {"order": "spins opposed in all of the V–V pairs at 3.90 Å and none at 7.88 Å", "energy_meV_per_magnetic_atom": -32}, {"order": "spins opposed in none of the V–V pairs at 3.90 Å and all at 7.88 Å (1.0 μB on V)", "energy_meV_per_magnetic_atom": -5.4}, {"order": "parallel spins (0.8 μB on V)", "energy_meV_per_magnetic_atom": 0}]}, "structure": {"cell": {"a": 3.899, "c": 7.885}, "sites": [["V", "1a", 0, 0, 0], ["Pd", "1c", 0.5, 0.5, 0], ["Pd", "1d", 0.5, 0.5, 0.5], ["Pd", "4i", 0, 0.5, 0.2366], ["Au", "1b", 0, 0, 0.5]], "relaxed_in": "r²SCAN", "starting_structure": "a calculated one from the Alexandria database"}, "ground_state": {"method": "r²SCAN", "program": "dft", "energy_above_hull_meV_per_atom": 0}, "notes_on_the_results": {"notes": ["By their coarse meshes of k-points, the list's energies can be several meV off.", "Spins are opposed in all of the V–V pairs at 3.90 Å and in none at 5.51 Å. The spins form alternating (111) layers, 2.6 Å apart.", "This is the lowest state found from seven collinear starts. The list's distances and energies, per V, are from rougher runs with fewer k-points, on the structure relaxed from parallel spins. With the two compared states relaxed and with the full k-points, this state lies 37 meV per V below parallel spins. The list leaves out further states, from +4.7 up."]}}